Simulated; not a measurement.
{"fragment": "Al(N(CH3)2)2(EtCp)", "formula": "AlC11H21N2", "abbreviations": {"EtCp": "ethylcyclopentadienyl, C7H9"}, "face": "Ni₂Al₃(10-11)", "about": "Part of a network of reactions for the thermal atomic layer deposition of Ni2Al3 on itself. The slab was cut from the crystal at rev-vdW-DF2's lattice (a = 4.023, c = 4.895 Å), and is 8.5 Å thick, with its lowest 56% of atoms held and Al outermost. In rev-vdW-DF2 it had the lowest surface energy of 27 endings of 9 low-index faces that aren't polar, each in its smallest cell, at chemical potentials midway between those of the film's equilibria with its two neighbouring solids. In rev-vdW-DF2's tests of this slab with Cl, CO and an adatom, a finer k-mesh than the energies' moved an energy of adsorption by up to 0.01 eV (0.9%), a wider cell (where the site was the same) by 0.01 eV (0.9%), and more held layers by 0.04 eV (2.9%), where the percentages are of those energies' mean size.", "method": "Plane-wave PAW DFT. rev-vdW-DF2 made the structures and vibrations, from starts that learned potentials proposed, and r²SCAN+rVV10, optB88-vdW and RPBE are single points on those structures. optB88-vdW is close kin to rev-vdW-DF2, so their agreement shows little, and RPBE has no dispersion, so it binds large fragments too weakly. A star marks what is adsorbed. Each fragment is alone in its cell on a clean face, where a film that grows is crowded and rough. Energies are electronic, with no zero-point energy unless they say so. The slab is Al96Ni48, with its lowest 80 atoms held, in a cell of 1.93 nm² by 27.5 Å, with a dipole correction. Its k-mesh is 2×2 shifted for structures and 3×3 for energies, which are extrapolated from a Gaussian smearing of 0.2 eV. Each energy had a search for lower electronic states. rev-vdW-DF2's also tested for a magnet, and the other methods have spin only where it found one. Free molecules and solids were relaxed in rev-vdW-DF2 too, in cells and meshes of their own, and each method has one cutoff for them and the slab. Atoms count as bonded within 1.22 times the sum of their covalent radii plus 0.1 Å, and hollows of different stacking aren't told apart. Wavenumbers are with the slab held still, so by the reduced mass the stretch of a bond to one of its atoms is too low, by up to about half where that atom is much the lighter.", "search": "The learned potential PET-MAD relaxed 112 starts, which were made by docking it at random sites. It then tried 96 changes to the lowest. Another learned potential relaxed 144 more starts. DFT relaxed 5 of the proposed structures. Its state came from none of those searches' starts, but from a second search or a saddle's descent.", "known_errors": ["Against 9 binding energies of H, O and small molecules on Ru, Rh and Ir, derived from measurements, the mean absolute error was 0.33 eV (29% of the mean size) in rev-vdW-DF2, 0.49 (43%) in r²SCAN+rVV10, 0.33 (29%) in optB88-vdW and 0.29 (25%) in RPBE. In rev-vdW-DF2, all of them were too strong. RPBE's error is mostly that of NH₃ and two alkanes, which it binds too weakly or not at all. In rev-vdW-DF2, 7 differences between them of over 0.2 eV (0.61 on average) were 25% off, and 100% had the right sign. So rev-vdW-DF2 missed our pass mark (0.2 eV and 25%, with differences under 50% off and 85% right in sign). Trends between faces are barely tested. No measured case had a halogen, a precursor or a large ligand, or was on Mo or a compound.", "In all 26 whole reactions that were checked against tabulated enthalpies (of metal halides, carbonyls and RuO₄), all four methods put the way from the gaseous precursor to the film too far uphill, by a mean 1.6 to 1.9 eV a molecule (47% to 57% of the mean size). Their spread doesn't show this error, and how it's shared among the steps is unknown.", "A random 75 early fragments were searched again, about three times as hard and from another seed. In rev-vdW-DF2 that found a state over 0.1 eV lower (3% of a mean formation energy) in 6 of them, by at most 0.8 eV. The larger ones among them had had about 50 to 65 starts on PET-MAD, where later ones have 112."], "first_starts_that_became_something_else_on_PET-MAD": {"Al(N(CH3)2)2* + (EtCp)*": 1}, "adsorption_energy_eV": {"reaction": "Al(N(CH3)2)2(EtCp)(g) → Al(N(CH3)2)2(EtCp)*", "rev-vdW-DF2": -3.42, "r²SCAN+rVV10": -3.56, "optB88-vdW": -3.48, "RPBE": -1.21, "range": "2.35 eV, 81% of their mean size (0.14 eV without RPBE)", "signs": "agree"}, "formation_energy_eV": {"reaction": "Al(solid) + 11 CH4(g) + 2 NH3(g) → Al(N(CH3)2)2(EtCp)* + 14.5 H2(g)", "rev-vdW-DF2": 6.9, "r²SCAN+rVV10": 8.14, "optB88-vdW": 6.51, "RPBE": 11.27, "range": "4.76 eV, 58% of their mean size (1.63 eV without RPBE)", "signs": "agree"}, "desorption": {"about": "Whole, by detailed balance with an ideal gas, assuming that every collision sticks with no barrier, on 15 sites a nm². It may react sooner. The adsorbate's atoms vibrate harmonically on a rigid slab, with imaginary modes and those under 50 cm⁻¹ raised to that, which understates the entropy of what is loosely bound.", "°C": [200, 300, 400], "rev-vdW-DF2_zero_point_change_on_adsorbing_eV": 0.02, "free_energy_of_adsorption_at_10_Pa_eV": {"rev-vdW-DF2": [-1.65, -1.28, -0.92], "r²SCAN+rVV10": [-1.8, -1.43, -1.06], "optB88-vdW": [-1.71, -1.34, -0.97], "RPBE": [0.55, 0.92, 1.29]}, "log10_rate_constant_per_s": {"rev-vdW-DF2": [-13.9, -7.6, -3.2], "r²SCAN+rVV10": [-15.4, -8.8, -4.3], "optB88-vdW": [-14.5, -8.1, -3.6], "RPBE": [9.6, 11.8, 13.3], "range": [25.0, 20.6, 17.6], "range_without_RPBE": [1.5, 1.2, 1.1]}}, "in_rev-vdW-DF2": {"bonded": "Al to 3 Al; C to 1 Al (×3); N to 1 Al (×2)", "bonds_to_the_slab_Å": {"Al1–Al(s)": [2.53, 2.88, 2.89], "C10–Al(s)": [2.13], "C14–Al(s)": [2.1], "C16–Al(s)": [2.45], "N22–Al(s)": [2.07], "N31–Al(s)": [2.08]}, "own_bonds_Å": {"C2–C6": 1.54, "C6–C9": 1.5, "C9–C10": 1.48, "Al1–C12": 2.04, "C10–C12": 1.57, "C12–C14": 1.58, "C9–C16": 1.38, "C14–C16": 1.5, "Al1–N22": 1.98, "C18–N22": 1.48, "N22–C23": 1.49, "Al1–N31": 1.98, "C27–N31": 1.49, "N31–C32": 1.48}, "bader_charge_e": "not given, as its basins were doubtful", "work_function_eV": {"clean": 3.88, "with_it": 3.14}, "largest_move_of_a_slab_atom_Å": 0.39, "wavenumbers_cm-1": "58 85 85 96 106 122 153 157 170 175 186 196 202 216 223 235 247 252 268 276 282 291 342 348 353 393 411 417 431 469 513 528 569 594 632 705 771 778 832 869 873 882 887 933 959 971 978 1008 1011 1023 1035 1061 1075 1079 1083 1089 1127 1136 1139 1169 1192 1195 1198 1213 1228 1283 1302 1353 1380 1382 1403 1407 1412 1417 1425 1427 1434 1435 1442 1445 1448 1451 1451 1500 2754 2868 2883 2888 2893 2895 2933 2935 2937 2942 2943 2948 2949 2969 2986 3006 3012 3014 3018 3018 3063", "poses_and_their_eV_above_it_on_the_structures_mesh": [["Al to 3 Al; C to 1 Al (×3); N to 1 Al (×2)", 0.0], ["Al to 3 Al; C to 1 Al (×2); N to 1 Al (×2)", 0.23], ["Al to 3 Al; N to 1 Al (×2)", 0.28], ["Al to 4 Al; C to 1 Al (×2); N to 1 Al (×2)", 0.31], ["Al to 3 Al; C to 1 Al (×2); N to 1 Al (×2)", 0.33]], "structure_Å": "Al1 0.00 0.00 2.01; C2 3.18 -4.47 4.51; H3 2.11 -4.33 4.73; H4 3.48 -5.46 4.86; H5 3.75 -3.71 5.08; C6 3.45 -4.33 3.00; H7 2.90 -5.13 2.46; H8 4.53 -4.49 2.80; C9 3.03 -2.98 2.50; C10 1.61 -2.61 2.30; H11 0.94 -3.22 2.92; C12 1.60 -1.08 2.65; H13 1.59 -1.03 3.77; C14 3.05 -0.61 2.21; H15 3.45 0.17 2.88; C16 3.85 -1.88 2.36; H17 4.92 -1.89 2.57; C18 -2.89 0.01 2.90; H19 -3.83 -0.57 2.90; H20 -2.64 0.26 3.95; H21 -3.10 0.95 2.36; N22 -1.81 -0.76 2.25; C23 -1.74 -2.06 2.97; H24 -1.48 -1.91 4.03; H25 -0.99 -2.71 2.51; H26 -2.71 -2.57 2.92; C27 1.30 2.33 2.96; H28 1.24 2.06 4.03; H29 2.17 1.81 2.52; H30 1.48 3.42 2.88; N31 0.05 1.96 2.25; C32 -1.04 2.72 2.91; H33 -0.80 3.79 2.91; H34 -1.18 2.40 3.96; H35 -1.98 2.60 2.37; Al(s) 0.65 -0.46 -0.39; Al(s) 0.17 2.24 0.20; Al(s) -2.02 -0.99 0.20; Al(s) 1.19 -3.06 0.26; Al(s) 3.27 0.06 0.24; Al(s) 4.13 -2.75 0.09"}, "notes_on_the_results": {"doubts": ["It has a ring that lies on the slab, and holds its Al by only one carbon, so it's well on the way to splitting."]}, "run_times": ["a search for a fragment's poses with the learned potential PET-MAD (179 atoms): 3,391 s on 16 vCPUs (Intel Xeon).", "relaxations with a learned potential, and not DFT (179 atoms): 45 s on one shared H100.", "rev-vdW-DF2 relaxation of a slab, 6 runs (144 to 179 atoms): 56 to 770 s each on 16 vCPUs (AMD EPYC, Intel Xeon).", "rev-vdW-DF2 single point on a slab, with a search for lower electronic states, 2 runs (144 atoms): 99 to 707 s each on 16 vCPUs (AMD EPYC, Intel Xeon).", "r²SCAN+rVV10 single point on a slab, with a search for lower electronic states, 2 runs (144 to 179 atoms): 369 to 380 s each on 16 vCPUs (AMD EPYC, Intel Xeon).", "optB88-vdW single point on a slab, with a search for lower electronic states, 2 runs (144 to 179 atoms): 102 to 129 s each on 16 vCPUs (AMD EPYC).", "RPBE single point on a slab, with a search for lower electronic states, 2 runs (144 to 179 atoms): 76 to 104 s each on 16 vCPUs (AMD EPYC).", "a run of the DFT code that needed more memory (179 atoms): 446 s on 16 vCPUs (Intel Xeon).", "rev-vdW-DF2 single point on a slab, with a search for lower electronic states (179 atoms): 294 s on 32 vCPUs (AMD EPYC).", "rev-vdW-DF2 force constants of an adsorbate by finite differences in the DFT code, 6 runs (179 atoms): 1,228 to 2,586 s each on 16 vCPUs (AMD EPYC, Intel Xeon)."]}